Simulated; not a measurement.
{"formula": "ZnGa3ON3", "space_group": "P1", "property": "point defect", "of": {"defect": "Ga on Zn's site", "site": ["Zn", "1a", 0.4902, 0.496, 0.4992]}, "method": {"name": "r²SCAN supercell at one k-point, searched from several starting structures in PBEsol, corrected for its size, and set against HSE06's band edges", "program": "VASP 6.6.1, with our DFT code for the band edges and the permittivity, and pydefect 0.10.1 for the correction"}, "notes": ["The remaining notes are on the crystal's structure and ground state.", "The gap of an oxide of Zn, Cd, In or tetravalent Sn in r²SCAN is often half the real one."], "caution": "Some of these results are doubtful; see the notes after them.", "structure": {"cell": {"a": 6.395, "b": 6.395, "c": 10.393, "alpha": 90.03, "beta": 90.05, "gamma": 119.99}, "sites": [["Zn", "1a", 0, 0, 0], ["Zn", "1a", 0.1609, 0.8238, 0.2469], ["Zn", "1a", 0.4902, 0.496, 0.4992], ["Zn", "1a", 0.6615, 0.8387, 0.7503], ["Ga", "1a", 0.1494, 0.3239, 0.7559], ["Ga", "1a", 0.1569, 0.3376, 0.2557], ["Ga", "1a", 0.1579, 0.8303, 0.7543], ["Ga", "1a", 0.4832, 0.9973, 0.0055], ["Ga", "1a", 0.4829, 0.487, 0.0044], ["Ga", "1a", 0.5011, 0.0031, 0.5057], ["Ga", "1a", 0.6481, 0.828, 0.2561], ["Ga", "1a", 0.6577, 0.3231, 0.7541], ["Ga", "1a", 0.6584, 0.3285, 0.2543], ["Ga", "1a", 0.983, 0.4841, 0.5039], ["Ga", "1a", 0.985, 0.0023, 0.5061], ["Ga", "1a", 0.9913, 0.4963, 0.0042], ["O", "1a", 0.1554, 0.8286, 0.4501], ["O", "1a", 0.4846, 0.4846, 0.7016], ["O", "1a", 0.6442, 0.8216, 0.9498], ["O", "1a", 0.9831, 1.0011, 0.1995], ["N", "1a", 0.1498, 0.326, 0.4403], ["N", "1a", 0.1599, 0.338, 0.9402], ["N", "1a", 0.16, 0.8228, 0.9407], ["N", "1a", 0.4841, 0.9993, 0.69], ["N", "1a", 0.4898, 0.4957, 0.1915], ["N", "1a", 0.4992, 0.0016, 0.1899], ["N", "1a", 0.6564, 0.3294, 0.9406], ["N", "1a", 0.6594, 0.3262, 0.4404], ["N", "1a", 0.6602, 0.8367, 0.441], ["N", "1a", 0.9837, 0.4865, 0.19], ["N", "1a", 0.9896, 0.4962, 0.6905], ["N", "1a", 0.9998, 0.9996, 0.6908]], "relaxed_in": "r²SCAN", "starting_structure": "a calculated one from the Open Quantum Materials Database"}, "values": {"host_band_gap_eV": 2.61, "stable_charges": [1, 0], "transition_levels": [{"charges": "+1/0", "above_valence_band_eV": 2.58, "below_conduction_band_eV": 0.03, "kind": "shallow donor"}], "formation_energy_with_fermi_level_at_valence_band_top_eV": {"+1": -2.16, "0": 0.42}, "formation_energy_with_fermi_level_in_mid_gap_eV": -0.86, "growth_for_these_energies": {"chemical_potentials_from_elements_at_0_K_eV": {"Ga": -0.42, "Zn": 0.0}, "in_equilibrium_with": ["the phases into which the crystal would decompose, in its place", "elemental Zn", "solid GaN from the Materials Project", "solid ZnGaON from our own calculations", "solid ZnGa₂O₄ from the Materials Project"]}}, "ground_state": {"method": "r²SCAN", "program": "our DFT code", "energy_above_hull_meV_per_atom": 32, "magnetic_order": "none"}, "notes_on_the_results": {"notes": ["Charges from +1 to −1 were calculated, in a supercell of 96 atoms whose images lie 11.1 Å apart. There, at one mean-value k-point, away from Γ, VASP relaxed 13 defect structures with PBEsol, and then, with r²SCAN, the best at each charge that the defect held. A relaxation stops, often at its first step in the second functional, once it is predicted to gain under 4 meV more in the first or 8 meV in the second, and that gain is counted. One that runs out of steps may have up to 50 meV left. The size correction (after Kumagai and Oba) uses a static permittivity of 9.6 to 10.9 by axis. Of three sites it is on the one that is lowest at a charge of +1, by 0.33 and 0.37 eV in PBEsol. Its other charges were started only there, and on another site its levels may differ. Of the four sites that Zn has, only three were calculated.", "Aligned by the mean electrostatic potential, HSE06's valence-band top lies 0.64 eV below r²SCAN's, and its conduction-band bottom 0.30 eV above r²SCAN's, whose gap is 1.67 eV with the supercell's settings. Unless it is said below, a deep level stays put while those edges move, so its depth changes by that edge's shift.", "The level (+1/0) is shallow: no deeper state of its electron was found by a search that began in PBEsol, and a hydrogen-like model with a calculated band mass of 0.19 free-electron masses binds it by roughly 0.026 eV.", "At a charge of +1, it has 3 N at 1.91 Å and 1 O at 1.98 Å, where Zn had 3 N at 1.98 Å and 1 O at 2.10 Å.", "By these energies the crystal can't form from N₂ and O₂ at 1000 K and 1 bar (−1.03 eV for N and −1.10 eV for O), so, of the growths that its competing phases allow, the one that needs the least of those gases is taken, whether or not it is the best. These energies put the crystal 32 meV per atom above its competing phases of other formulas, so it is taken as level with them, which narrows the chemical potentials' range or fixes them.", "At a charge of −1 the extra electrons spread widely from each of the search's usual starting structures that settled in PBEsol, whose conduction band lies too low. So four distorted starting structures were relaxed again at a k-point where that band lies 0.74 eV higher. The lowest structure that kept those electrons localised was relaxed in r²SCAN at the usual k-point, and kept them there too.", "With the Fermi level at the valence-band top, the formation energy is 5.38 eV at a charge of −1. By these runs that charge is never stable, and in a larger cell the defect may not keep it.", "With the Fermi level less than 2.16 eV above the valence-band top its energy is below zero, so it would form until it had pushed the Fermi level back.", "Only the nearest neighbours are listed, so longer bonds may be left out. HSE06 often makes so wide a gap too narrow, by a few tenths of an eV or, in the widest, by over 2 eV, so levels may lie further from one edge or both than is given, and one just inside the true gap may be missed. The edges' error also passes into the formation energies of charged states, and of those with a shallow or localised carrier."], "on_the_method": {"known_error": "This sort of defect wasn't checked systematically, but donors' levels deeper than 0.1 eV were 0.4 eV from measured ones on average, and anion vacancies' 0.6 eV; formation energies were 0.5 eV off for Schottky and Frenkel pairs, nearly all in halides, and a like calculation of neutral oxygen vacancies was 0.8 eV off."}}, "run_times": {"this_property": ["Our DFT code, r²SCAN single point (32 atoms, 32 k-points): 27 s on 4 vCPUs (Intel Xeon 6975P-C).", "Our DFT code, HSE06 single point (32 atoms, 32 k-points): 8.1 min on 16 vCPUs (AMD EPYC).", "Our DFT code, r²SCAN single point with band energies (32 atoms, 60 k-points, bands at 4 k-points): 56 s on 16 vCPUs (Intel Xeon).", "Our DFT code, r²SCAN DFPT Γ-point phonons, permittivity and Born charges with their ground state (32 atoms, 60 k-points, 120-point k-mesh for the density and further k-points of its own for the field's response): 13 min on 16 vCPUs (AMD EPYC).", "pydefect, finite-size charge corrections, 13 runs: 2 to 3 s each on 4 vCPUs (AMD EPYC), summing to 31 s.", "Its runs, timed or not, include those on the perfect crystal, and any on an element, but not those behind its hull of competing phases."]}}